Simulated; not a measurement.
{"film": "amorphous Ga–Zn oxide (Ga:Zn = 1:5)", "defect": "one added H", "method": "Plane-wave PAW DFT in VASP 6.6.1, with the potentials In_d, Ga_d_GW, Zn, O and H, at 450 eV, in a periodic amorphous cell of about 72 metal atoms, made self-consistent at the one k-point (¼, ¼, ¼). Each run begins with a rough one in PBEsol, which in a charged cell gives a BRMIX warning, as it starts from neutral atoms. Every run is a single point at a structure that r²SCAN relaxed in our DFT code, in a cell that a learned potential had quenched. A defect's structure is a minimum from a search about one site. It needn't be the lowest there, nor its charge the stable one. The cell has one defect for about 100 O, and a uniform background cancels any charge. Its O are matched to the perfect film's by the least movement, which also names any vacant site, and a distance from the defect is from the nearest of that site and its H. r²SCAN and LAK are meta-GGAs, and HSE06 is a screened hybrid. A quadrupole coupling, as NMR sees it, is C_Q = eQV_zz/h, where V_zz is the largest principal value in size of the electric field gradient at the nucleus, with the atoms at rest and no spin. η is that tensor's asymmetry, from 0 to 1, and near 1 the sign of C_Q means little. Q is 2.85783 for ²H, −25.58 for ¹⁷O, 772 for ¹¹⁵In, 107 for ⁷¹Ga and 122 for ⁶⁷Zn, in mb (Pyykkö, Mol. Phys. 116, 1328, 2018), the last good to 8%. The cores are frozen, so their polarisation is left out. The atoms described are any H, any hydroxyl's O, the nearest metal to any H on metal and, where electrons are trapped, the nearby metal or pair of metals whose spheres gain most s electrons in r²SCAN. Beside an H, those must also match the metals that hold the electrons in our DFT code. If that leaves no O or no metal, the most changed one is added, which is that within 4 Å whose 1s level the defect moves most, up or down. In, Ga and Zn count as bonded to O within 2.65, 2.35 and 2.5 Å, and to H within 2.45, 2.2 and 2.25, and H to O within 1.3.", "film's_making": "The film is modelled by 7 cubic, periodic and stoichiometric cells of 150 atoms, with no surface and no hydrogen of their own. A learned potential cooled each from a melt, at 30 K/ps from 1,900 to 700 K, at no pressure. Most compositions were cooled more slowly, but those like this one then tend to crystallise. 1 more of this film's cells was dropped for beginning to crystallise. r²SCAN relaxed the cells to zero pressure, though a cube keeps a shear stress of about 1 GPa, and aged them: it put a vacancy (neutral, and +2) or a proton at each O, or a hydride beside each metal atom, relaxed, undid that and relaxed again, and kept any form that was over 0.04 eV lower with no O–O or metal–metal bond. A wider search can still find lower ones. A sputtered or ALD film isn't made so, and its structure may differ.", "known_errors": "Against PySCF's r²SCAN with all electrons in 11 small molecules, the gradients at In, Ga and Zn were on average 10 to 12% too small with the usual potentials, and 2 to 4% with semicore ones, which free the next s and p shells. With either they were about 4% too small at O, and 3% too large at H. In four cells of amorphous InGaZnO₄, semicore potentials raised In's by 10%, Ga's by 9% and Zn's by 4%. No value here is corrected for that. In five defects' cells with the usual potentials, a cutoff of 600 eV or four k-points moved an element's in r²SCAN by under 1% on average. No larger cell was tried, and no second code has repeated a film.", "lab_check": "Against seven measured couplings of Zn, Ga and O in crystalline oxides and hydroxides, r²SCAN's median miss was 20%, which misses our bar of 15%, LAK's 20% and HSE06's 18%. r²SCAN's were 20 to 26% too small at three Ga, 43% at the one Zn, and up to 17% too large at three O. With semicore potentials, which we tried afterwards, its median miss was 18%. We found none at In or H, or in a film.", "series": "Quadrupole couplings: added H atoms in amorphous Ga–Zn oxide (Ga:Zn = 1:5)", "cell": {"name": "cell 3, site 90", "atoms_with_no_defect": "Ga12 Zn60 O78", "side_Å": 12.41, "film's_density_g/cm³": 5.27}, "charge": "−1", "hydrogen_is": "H on metal", "atoms_within_4_Å_of_the_defect_or_described_below,_by_their_numbers_in_this_cell,_xyz_in_Å": "H 150: 0.00 0.00 0.00; Zn 14: -1.28 0.12 -0.99; Zn 16: 0.54 1.21 1.22; O 110: 2.37 0.72 0.44; O 101: -1.22 2.24 0.94; O 118: -0.61 -0.02 -2.75; O 126: -2.76 -0.56 0.10; O 149: -0.10 0.19 2.82; Zn 28: -2.51 0.91 1.36; Zn 22: 0.81 -1.25 -2.65; Zn 58: 2.96 -1.17 0.26; O 90: 2.50 -0.98 -1.81; Zn 38: 2.87 1.00 -1.49; Zn 26: -1.22 -1.38 2.85; Zn 55: 0.07 1.79 -2.97; O 104: -2.63 1.57 -1.75; O 82: -1.52 -2.83 1.56; O 142: 1.95 -2.91 0.71; Zn 67: -1.78 3.07 -0.81; Zn 64: -2.76 -2.57 -0.02; Zn 69: 0.39 -3.27 1.87; O 138: 1.74 2.63 2.15; Zn 70: 1.59 -0.87 3.37; O 128: 0.56 -3.13 -2.30", "about_this_form": ["This form came from a search for H on metal, which usually isn't the lowest at this charge: in r²SCAN a hydroxyl beside a metal–metal bond is often lower."], "nuclei": [{"nucleus": "²H of atom 150", "is": "an H on metal", "neighbours_(and_how_many_O_each_metal_has)": "Zn at 1.62 Å (3 O), Zn at 1.80 Å (4 O); nearest O at 2.51 and 2.73 Å", "C_Q_MHz": {"r²SCAN": 0.061, "LAK": 0.063, "HSE06": 0.063}, "η": {"r²SCAN": 0.33, "LAK": 0.32, "HSE06": 0.34}}, {"nucleus": "¹⁷O of atom 118", "is": "the most changed O within 4 Å", "neighbours_(and_how_many_O_each_metal_has)": "Zn at 1.88 Å (4 O), Zn at 1.89 Å (3 O), Zn at 1.95 Å (4 O), Zn at 2.09 Å (5 O)", "from_the_defect_Å": 2.82, "in_the_perfect_film": "Zn at 1.80 Å (3 O), Zn at 1.93 Å (4 O), Zn at 1.93 Å (4 O), Zn at 2.25 Å (5 O)", "moved_from_there_Å": 1.4, "in_the_perfect_film_in_r²SCAN": {"C_Q_MHz": 2.56, "η": 0.91}, "C_Q_MHz": {"r²SCAN": 1.18, "LAK": 1.12, "HSE06": 1.21}, "η": {"r²SCAN": 0.53, "LAK": 0.58, "HSE06": 0.52}}, {"nucleus": "⁶⁷Zn of atom 14", "is": "the nearest metal to an H on metal", "neighbours": "O at 1.89, 1.97 and 2.12 Å; H at 1.62 Å; nearest metal Zn at 2.77 Å", "from_the_defect_Å": 1.62, "in_the_perfect_film": "O at 1.80, 1.85 and 2.03 Å; nearest metal Zn at 2.69 Å", "moved_from_there_Å": 0.09, "in_the_perfect_film_in_r²SCAN": {"C_Q_MHz": -47.5, "η": 0.99}, "C_Q_MHz": {"r²SCAN": 39.8, "LAK": 40.5, "HSE06": 40.5}, "η": {"r²SCAN": 0.32, "LAK": 0.3, "HSE06": 0.31}}], "other_atoms_within_4_Å": {"columns": "the atom (and its neighbours), its distance from the defect in Å, C_Q in MHz in the perfect film in r²SCAN, the same here in r²SCAN, LAK and HSE06, and η here in r²SCAN", "rows": ["Zn 16 (4 O and 1 H, was 4 O) 1.80 -18.7 12.8 13.2 13.2 0.68", "O 110 (GaZn3) 2.51 2.01 -1.91 -1.82 -1.97 0.90", "O 101 (Zn4) 2.72 -1.17 1.62 1.54 1.69 0.58", "O 126 (Zn4) 2.82 1.93 -3.08 -3.00 -3.15 0.12", "O 149 (Zn4) 2.83 2.20 -2.10 -2.04 -2.12 0.76", "Zn 28 (3 O, was 4 O) 3.00 -21.5 50.3 51.3 51.0 0.22", "Zn 22 (4 O) 3.04 24.0 32.7 33.3 33.3 0.53", "Zn 58 (5 O) 3.20 9.0 -10.0 -10.2 -10.4 0.61", "O 90 (Zn4) 3.24 -2.30 -2.31 -2.22 -2.35 0.66", "Zn 38 (5 O) 3.39 25.0 17.9 18.3 18.2 0.20", "Zn 26 (4 O) 3.40 21.1 -24.6 -24.9 -25.7 0.93", "Zn 55 (4 O) 3.46 14.0 22.2 22.7 22.6 0.41", "O 104 (Zn4) 3.52 1.98 3.03 2.86 3.12 0.36", "O 82 (Zn4) 3.57 2.71 2.57 2.45 2.63 0.87", "O 142 (GaZn3) 3.58 2.69 2.82 2.51 2.96 0.48", "Zn 67 (4 O) 3.64 7.2 6.2 6.5 6.4 0.80", "Zn 64 (4 O) 3.77 -19.8 -16.5 -16.7 -17.4 0.31", "Zn 69 (4 O) 3.79 13.4 10.6 10.8 10.8 0.35", "O 138 (GaZn3) 3.81 -2.55 -2.48 -2.37 -2.59 0.65", "Zn 70 (4 O, was 3 O) 3.82 52.1 16.7 17.0 17.2 0.82", "O 128 (GaZn3) 3.93 2.53 -2.53 -2.39 2.64 0.95"]}, "run_times": ["r²SCAN ground state, with core levels and field gradients, in VASP, 2 runs (150 to 151 atoms): 329 to 412 s each on 16 vCPUs (AMD EPYC).", "LAK ground state, with core levels and field gradients, in VASP (151 atoms): 473 s on 16 vCPUs (AMD EPYC).", "HSE06 ground state, with core levels and field gradients, in VASP (151 atoms): 3,269 s on 16 vCPUs (AMD EPYC)."]}